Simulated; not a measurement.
{"step": "Ir(acac)3* → Ir(acac)2* + acac*", "covered_by": "NH*, 6 in the cell, or 3.7 a nm²", "abbreviations": {"acac": "acetylacetonate, C5H7O2"}, "face": "Ir(111)", "about": "Part of a network of reactions for the thermal atomic layer deposition of Ir on itself. The slab was cut from the crystal at rev-vdW-DF2's lattice (a = 3.859 Å), and is 11.1 Å thick, with its lowest 67% of atoms held. In rev-vdW-DF2's tests of this slab with Cl, CO and an adatom, a finer k-mesh than the energies' moved an energy of adsorption by up to 0.02 eV (1.0%), a wider cell (where the site was the same) by 0.05 eV (2.3%), and more held layers by 0.06 eV (2.9%), where the percentages are of those energies' mean size.", "method": "Plane-wave PAW DFT in our DFT code. rev-vdW-DF2 made the structures and vibrations, from starts that learned potentials proposed, and r²SCAN+rVV10, optB88-vdW and RPBE are single points on those structures. optB88-vdW is close kin to rev-vdW-DF2, so their agreement shows little. RPBE has no dispersion, so it binds large fragments too weakly, to the slab and to each other. A star marks what is adsorbed. Energies are electronic, with no zero-point energy unless they say so. PET-MAD ran with D3 dispersion. The slab is Ir150, with its lowest 100 atoms held, in a cell of 1.61 nm² by 32.5 Å, with a dipole correction. Its k-mesh is 2×2 shifted for structures and 3×3 shifted for energies, which are extrapolated from a Gaussian smearing of 0.2 eV. Each energy had a search for lower electronic states. rev-vdW-DF2's also tested for a magnet, and the other methods have spin only where it found one. In a bond or a structure the slab's atoms are marked (s) and the layer's (l), and z is from the slab's highest atom under the layer alone. Atoms count as bonded within 1.22 times the sum of their covalent radii plus 0.1 Å, and hollows of different stacking aren't told apart. Wavenumbers are with the slab held still, so by the reduced mass the stretch of a bond to one of its atoms is too low, by up to about half where that atom is much the lighter. The layer is held still too, so the stretch of a heavy atom's bond to one of its light atoms can be several times too low. The layer's copies are spectators, and whatever the equation names is added to them. Every structure has that same count, which stay whole on the slab but are arranged anew, and its energy is taken against the layer alone, as its own search arranged it, which needn't be the lowest way. What is added can squeeze the spectators into the rest of a small cell, which can cost more than on a wide face at this coverage. Only a metal atom that is added, bare or in a complex, may bond to spectators, and not if one of its ligands is their like. Any other bond to one counts as another species, and so as another step. Whether such a layer would form, or last at a process's temperature, isn't tested here. Each reactant and product is at its lowest found, in a cell of its own with the whole layer. But Ir(acac)3* was sought by landing the free molecule, so a lower form may lie behind a barrier. A path may pass through such a form, and the values still count from the given one.", "the_layer_alone_in_rev-vdW-DF2": {"copies_by_their_bonds": {"N to 3 Ir": 6}}, "search": "The learned potential PET-MAD began 32 scans, tried tops in 96 further arrangements of the spectators, and refined the lowest. A further search put DFT's top on the clean face among the spectators. DFT tried only the lowest few paths, and a lower one may exist. Moves between sites, of the spectators too, are taken to be faster than the step.", "known_errors": ["Against 15 barriers of small molecules on Ru, Rh, Ir and NiAl, derived from measurements (three are those of functionals that match molecular beams, one of them RPBE), the mean absolute error was 0.41 eV (46% of the mean size) in rev-vdW-DF2, 0.50 (55%) in r²SCAN+rVV10, 0.35 (39%) in optB88-vdW and 0.16 (18%) in RPBE. On average rev-vdW-DF2 put the 7 from the gas 0.56 eV (77%) too low, the 5 splittings on the surface 0.29 eV (31%) too low and the 3 recombinations 0.28 eV (22%) too high. In rev-vdW-DF2, 29 differences between them of over 0.2 eV (0.87 on average) were 58% off, and 86% had the right sign. So rev-vdW-DF2 missed our pass mark (0.2 eV and 25%, with differences under 50% off and 85% right in sign). RPBE met it. Trends between faces are barely tested. No measured case had a halogen, a precursor or a large ligand, or was on Mo or a silicide.", "In all 26 whole reactions that were checked against tabulated enthalpies (of metal halides, carbonyls and RuO₄), all four methods put the way from the gaseous precursor to the film too far uphill, by a mean 1.6 to 1.9 eV a molecule (47% to 57% of the mean size). Their spread doesn't show this error, and how it's shared among the steps is unknown.", "That check is of clean faces. Among spectators only two values were checked, water's binding among O on Ru and CO's barrier to burning among O on Rh (with 0.44 of a layer, against the measured 0.5), and the mean absolute error was 0.18 eV (20% of the mean size) in rev-vdW-DF2, 0.33 (37%) in r²SCAN+rVV10, 0.18 (21%) in optB88-vdW and 0.27 (30%) in RPBE. These are too few for a pass.", "A lower arrangement may exist. A fragment that is no step's reactant has seldom had such a start.", "Of 161 random states and tops on covered faces, a search twice as long from another seed found one lower by over 0.1 eV for 29 (18%), by 1.12 eV at most, and only a higher one for 25. It found one for 1 of the 2 that had none.", "In 14 random cases with no spin in the narrower cells, VASP's r²SCAN+rVV10 gave the saddles' heights over their two ends within 0.008 eV of this program's on average (1.0% of their mean size), and 0.04 eV at worst."], "outcome": "The top is a saddle that was converged on DFT's forces, with a negative curvature along its mode. DFT relaxations from its two sides gave the structures before and after it. Those could stop at 0.05 eV/Å, so either may be a shelf and no true minimum.", "top_above_the_reactants_eV": {"covered": {"rev-vdW-DF2": 1.6, "r²SCAN+rVV10": 1.66, "optB88-vdW": 1.53, "RPBE": 1.86, "range": "0.33 eV, 20% of their mean size (0.13 eV without RPBE)"}, "clean": {"rev-vdW-DF2": 1.4, "r²SCAN+rVV10": 1.53, "optB88-vdW": 1.24, "RPBE": 1.28}}, "top_above_the_free_molecule_eV": {"covered": {"rev-vdW-DF2": 0.38, "r²SCAN+rVV10": -0.43, "optB88-vdW": 0.25, "RPBE": 4.62, "range": "5.05 eV, 356% of their mean size (0.81 eV without RPBE)", "signs": "differ"}, "clean": {"rev-vdW-DF2": -0.82, "r²SCAN+rVV10": -1.52, "optB88-vdW": -0.98, "RPBE": 2.8}}, "rise_of_the_top_from_the_clean_face_eV": {"rev-vdW-DF2": 1.2, "r²SCAN+rVV10": 1.09, "optB88-vdW": 1.23, "RPBE": 1.82, "range": "0.73 eV, 55% of their mean size (0.14 eV without RPBE)", "signs": "agree"}, "rates": {"about": "By transition-state theory, at kT/h over the highest in free energy of the top and the two sides, with no tunnelling, diffusion or count of equivalent paths. Where two fragments meet, a constant is per site, and is to be multiplied by both coverages. The adsorbate's atoms vibrate harmonically on a rigid slab, with imaginary modes and those under 50 cm⁻¹ raised to that, which understates the entropy of what is loosely bound. They leave out the layer's own vibrations and the entropy of its arrangements. The products apart have no energy here, so no rise to them is counted.", "°C": [200, 300, 400], "forward": {"rev-vdW-DF2_zero_point_change_to_the_top_eV": -0.09, "rev-vdW-DF2_prefactor_over_the_top_at_300_°C_per_s": "1.9e+13", "log10_rate_constant_per_s": {"rev-vdW-DF2": [-2.9, 0.0, 2.0], "r²SCAN+rVV10": [-3.6, -0.6, 1.6], "optB88-vdW": [-2.2, 0.6, 2.5], "RPBE": [-5.7, -2.3, 0.1], "range": [3.5, 2.9, 2.4], "range_without_RPBE": [1.4, 1.2, 0.9]}}, "from_the_gas": {"about": "Of an ideal gas that is trapped at every collision, and then either leaves or takes this step, on 15 sites a nm². It assumes a free way to where the path begins, which may be a ready hole in the layer, so the real chance may be orders of magnitude lower.", "collisions_per_site_and_s_at_10_Pa": [3600.0, 3300.0, 3100.0], "log10_chance_per_collision_if_the_way_in_is_free": {"rev-vdW-DF2": [-12.5, -11.9, -11.4], "r²SCAN+rVV10": [-3.8, -4.8, -5.4], "optB88-vdW": [-11.2, -10.8, -10.5], "RPBE": [-57.7, -49.2, -43.2], "range": [53.9, 44.4, 37.8], "range_without_RPBE": [8.7, 7.1, 6.0]}}}, "in_rev-vdW-DF2": {"apart": {"Ir(acac)3*": "C to 1 Ir (×4); O to 1 Ir (×2)"}, "along_the_path": {"before": {"eV_against_the_top_on_the_structures_mesh": -0.94, "parting_Ir1–O35_Å": 2.04, "bonded": "C to 1 Ir (×5); O to 1 Ir (×3)"}, "top": {"eV_against_the_top_on_the_structures_mesh": 0.0, "parting_Ir1–O35_Å": 2.31, "bonded": "C to 1 Ir (×4); O to 1 Ir (×3)"}, "after": {"eV_against_the_top_on_the_structures_mesh": -0.42, "parting_Ir1–O35_Å": 3.09, "bonded": "C to 1 Ir (×4); O to 1 Ir (×3)"}}, "at_the_top": {"bonds_to_the_slab_Å": {"C8–Ir(s)": [2.22], "C10–Ir(s)": [2.14], "O15–Ir(s)": [2.11], "C34–Ir(s)": [2.21], "O35–Ir(s)": [2.13], "C36–Ir(s)": [2.17], "O43–Ir(s)": [2.13]}, "own_bonds_Å": {"C2–C6": 1.5, "Ir1–O7": 2.01, "C6–O7": 1.29, "C6–C8": 1.45, "C8–C10": 1.51, "C10–C11": 1.52, "Ir1–O15": 1.99, "C10–O15": 1.44, "C16–C20": 1.51, "Ir1–O21": 2.02, "C20–O21": 1.29, "C20–C22": 1.4, "C22–C24": 1.41, "C24–C25": 1.51, "Ir1–O29": 2.02, "C24–O29": 1.29, "C30–C34": 1.52, "Ir1–O35": 2.31, "C34–O35": 1.38, "C34–C36": 1.46, "C36–C38": 1.45, "C38–C39": 1.5, "C38–O43": 1.29}, "bader_charge_e": -0.97, "bader_charges_e": {"Ir1": 1.24, "C2": 0.01, "C6": 0.72, "O7": -1.06, "C8": -0.1, "C10": 0.35, "C11": 0.02, "O15": -0.94, "C16": 0.02, "C20": 0.72, "O21": -1.04, "C22": -0.06, "C24": 0.73, "C25": 0.02, "O29": -1.07, "C30": 0.02, "C34": 0.49, "O35": -0.97, "C36": -0.08, "C38": 0.73, "C39": 0.02, "O43": -1.06}, "work_function_eV": {"the_layer_alone": 4.24, "with_it": 3.5}, "moment_of_the_cell_μB": 0.29, "wavenumbers_cm-1": "144i 35 48 56 63 79 81 88 100 104 115 123 128 140 152 158 166 175 188 196 207 209 216 224 226 253 255 257 265 275 282 291 297 316 328 376 383 406 424 440 451 466 494 495 522 545 569 595 609 617 628 640 677 694 770 781 793 807 866 897 900 919 930 936 948 969 977 986 999 1001 1007 1010 1012 1013 1013 1054 1084 1136 1158 1181 1188 1198 1255 1319 1325 1329 1335 1336 1340 1344 1349 1357 1386 1394 1396 1403 1409 1412 1415 1418 1422 1425 1425 1427 1429 1448 1502 1509 2890 2900 2920 2927 2929 2943 2945 2974 2982 2991 2992 2993 2999 3006 3015 3023 3023 3029 3043 3046 3098", "to_the_nearest_spectators_Å": ["O21–H(l) 2.40", "H13–H(l) 2.46", "H9–N(l) 2.51"], "structure_Å": "Ir1 0.00 0.00 3.23; C2 3.12 -2.98 3.32; H3 3.24 -3.98 2.88; H4 3.15 -3.05 4.42; H5 3.96 -2.36 3.00; C6 1.81 -2.36 2.91; O7 1.62 -1.17 3.39; C8 0.88 -3.13 2.12; H9 0.96 -4.20 2.37; C10 -0.56 -2.70 1.95; C11 -1.50 -3.15 3.05; H12 -1.16 -2.77 4.02; H13 -2.52 -2.78 2.86; H14 -1.51 -4.25 3.08; O15 -0.60 -1.26 1.81; C16 -3.83 0.78 4.99; H17 -4.12 1.20 5.96; H18 -4.30 1.37 4.19; H19 -4.22 -0.25 4.91; C20 -2.34 0.78 4.80; O21 -1.95 0.10 3.78; C22 -1.52 1.51 5.67; H23 -2.02 2.00 6.50; C24 -0.13 1.72 5.58; C25 0.57 2.58 6.60; H26 1.42 2.03 7.03; H27 0.97 3.48 6.11; H28 -0.11 2.89 7.41; O29 0.65 1.25 4.67; C30 -1.60 3.88 2.89; H31 -2.60 3.68 2.48; H32 -1.59 3.55 3.95; H33 -1.41 4.97 2.85; C34 -0.55 3.10 2.14; O35 -0.89 1.76 2.03; C36 0.82 3.58 2.23; H37 0.93 4.57 2.70; C38 1.99 2.73 2.38; C39 3.09 3.11 3.33; H40 2.86 2.69 4.32; H41 4.04 2.69 2.98; H42 3.19 4.21 3.41; O43 1.95 1.50 1.99; Ir(s) 1.59 -3.23 0.02; Ir(s) -1.11 -3.27 -0.04; Ir(s) 0.19 -0.89 -0.11; Ir(s) 0.17 3.79 0.17; Ir(s) -1.15 1.47 -0.06; Ir(s) 1.58 1.44 -0.11; H(l) -3.73 -0.14 2.19; H(l) -3.76 -4.81 2.23; N(l) 1.58 -6.34 1.23"}}, "notes": ["On the clean face, the reactants are still whole on both sides of the saddle, so it only changes how they're bound.", "In RPBE the reactant lies above the free molecule at this structure, so barriers and rates from that state mean little there."], "run_times": ["a search for a fragment's layers with the learned potential PET-MAD (200 atoms): 5,851 s on 16 vCPUs (AMD EPYC).", "anneals by molecular dynamics, and relaxations with a learned potential, and not DFT (162 atoms): 202 s on one shared H100.", "relaxations with a learned potential, and not DFT (162 atoms): 1 s on one shared H100.", "rev-vdW-DF2 relaxation of a slab in our DFT code, 5 runs (162 atoms): 219 to 372 s each on 16 vCPUs (AMD EPYC, Intel Xeon).", "a run of our DFT code that needed more memory, 6 runs (162 to 205 atoms): 325 to 18,780 s each on 16 vCPUs (AMD EPYC, Intel Xeon).", "rev-vdW-DF2 single point on a slab in our DFT code, with a search for lower electronic states, 2 runs (162 atoms): 862 to 880 s each on 32 vCPUs (AMD EPYC).", "a search for a fragment's poses with the learned potential PET-MAD (193 atoms): 1,381 s on 16 vCPUs (AMD EPYC).", "a search for a step's saddles with the learned potential PET-MAD, 3 runs (193 to 205 atoms): 4,073 to 7,979 s each on 16 vCPUs (AMD EPYC, Intel Xeon).", "a search for a fragment's poses among spectators with the learned potential PET-MAD (205 atoms): 1,225 s on 16 vCPUs (AMD EPYC).", "rev-vdW-DF2 search for a saddle and its ends in our DFT code, with the learned potential PET-MAD choosing the steps (205 atoms): 11,642 s on 32 vCPUs (Intel Xeon).", "r²SCAN+rVV10 single point on a slab in our DFT code, with a search for lower electronic states (162 atoms): 1,064 s on 16 vCPUs (AMD EPYC).", "optB88-vdW single point on a slab in our DFT code, with a search for lower electronic states (162 atoms): 295 s on 16 vCPUs (AMD EPYC).", "RPBE single point on a slab in our DFT code, with a search for lower electronic states (162 atoms): 247 s on 16 vCPUs (AMD EPYC).", "rev-vdW-DF2 single point on a slab in our DFT code, with a search for lower electronic states (162 atoms): 137 s on 16 vCPUs (AMD EPYC).", "a run of our DFT code that needed more memory (205 atoms): 1,927 s on 32 vCPUs (Intel Xeon).", "rev-vdW-DF2 single point on a slab in our DFT code, with a search for lower electronic states (205 atoms): 1,703 s on 60 vCPUs (AMD EPYC).", "r²SCAN+rVV10 single point on a slab in our DFT code, with a search for lower electronic states (205 atoms): 1,541 s on 32 vCPUs (Intel Xeon).", "optB88-vdW single point on a slab in our DFT code, with a search for lower electronic states (205 atoms): 1,385 s on 32 vCPUs (AMD EPYC).", "RPBE single point on a slab in our DFT code, with a search for lower electronic states (205 atoms): 815 s on 32 vCPUs (AMD EPYC).", "rev-vdW-DF2 force constants of an adsorbate by finite differences in our DFT code, 3 runs (205 atoms): 2,551 to 3,675 s each on 32 vCPUs (AMD EPYC).", "rev-vdW-DF2 force constants of an adsorbate by finite differences in our DFT code, 5 runs (205 atoms): 5,003 to 12,389 s each on 16 vCPUs (Intel Xeon)."]}